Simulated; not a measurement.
{"formula": "BiTa7O19", "space_group": "P-6c2", "property": "electric field gradients and quadrupole couplings", "method": {"name": "r²SCAN", "program": "dft", "known_error": "In our tests on 74 crystals, 83 quadrupole couplings of various elements lay typically 10% from the measured ones, and within 25% four times in five, though small ones can be far off."}, "notes": ["The gradients are for atoms at rest. Vzz is the tensor's principal value of largest size. A coupling is the size of eQVzz/h, for the isotope's tabulated quadrupole moment Q (Stone, IAEA, INDC(NDS)-0833, 2021, and for Bi arXiv:2503.19488). A site's number counts its element's sites in the structure's order. The gradients are calculated with harder PAW data than usual, which can change the gradients at elements other than Bi by about a tenth.", "Spin–orbit coupling is left out, which can move the gradients at and beside Bi and Ta. In our tests it moved some heavy elements' by next to nothing, and Bi's in Bi₂Se₃ by over half.", "The remaining notes are on the crystal's structure and ground state.", "With spin–orbit coupling a gap in r²SCAN is usually too narrow, so it needn't be nearer the real one than the gap without."], "caution": "Some of these results are doubtful; see the notes after them.", "structure": {"cell": {"a": 6.226, "c": 20.055}, "sites": [["Bi", "2a", 0, 0, 0], ["Ta", "2c", "1/3", "2/3", 0], ["Ta", "12l", 0.0265, 0.3341, 0.1564], ["O", "4g", 0, 0, 0.134], ["O", "4h", "1/3", "2/3", 0.1669], ["O", "6k", 0.0436, 0.2921, 0.25], ["O", "12l", 0.099, 0.3832, 0.0571], ["O", "12l", 0.4209, 0.0875, 0.6537]], "relaxed_in": "r²SCAN", "starting_structure": "a measured one from the Crystallography Open Database"}, "values": {"sites": {"Bi": {"Vzz_1e21_V_per_m2": 7.95, "asymmetry": 0.0, "Vzz_axis": "along c (towards a neighbouring O)", "isotope": "209Bi", "quadrupole_coupling_size_MHz": 81.2, "highest_NQR_line_MHz": 13.5}, "Ta1": {"Vzz_1e21_V_per_m2": -2.71, "asymmetry": 0.0, "isotope": "181Ta", "quadrupole_coupling_size_MHz": 208, "highest_NQR_line_MHz": 44.5}, "Ta2": {"Vzz_1e21_V_per_m2": 27.1, "asymmetry": 0.32, "isotope": "181Ta", "quadrupole_coupling_size_MHz": 2078, "highest_NQR_line_MHz": 441}, "O1": {"Vzz_1e21_V_per_m2": -0.83, "asymmetry": 0.0, "isotope": "17O", "quadrupole_coupling_size_MHz": 0.512, "highest_NQR_line_MHz": 0.154}, "O2": {"Vzz_1e21_V_per_m2": -2.57, "asymmetry": 0.0, "isotope": "17O", "quadrupole_coupling_size_MHz": 1.59, "highest_NQR_line_MHz": 0.477}, "O3": {"Vzz_1e21_V_per_m2": -2.46, "asymmetry": 0.88, "isotope": "17O", "quadrupole_coupling_size_MHz": 1.52, "highest_NQR_line_MHz": 0.41}, "O4": {"Vzz_1e21_V_per_m2": -2.09, "asymmetry": 0.22, "isotope": "17O", "quadrupole_coupling_size_MHz": 1.29, "highest_NQR_line_MHz": 0.384}, "O5": {"Vzz_1e21_V_per_m2": 2.73, "asymmetry": 0.33, "isotope": "17O", "quadrupole_coupling_size_MHz": 1.69, "highest_NQR_line_MHz": 0.496}}}, "ground_state": {"method": "r²SCAN", "program": "dft", "energy_above_hull_meV_per_atom": 0, "magnetic_order": "none"}, "notes_on_the_results": {"notes": ["By Löwdin's projections, Bi's p orbital along the axis of Vzz holds 0.46 electrons, and the two across it 0.47 each on average. These counts move charge from anions to cations, so they compare only between sites with like neighbours, and to about 0.03 electron. So small an imbalance says little about the gradient.", "Where the asymmetry is near 1, Vzz's sign and axis say little.", "The remaining notes are on the crystal's structure and ground state.", "The ground state's band edges weren't searched for again with spin–orbit coupling, so its gap with that may be too wide.", "Without spin–orbit coupling, a wide gap in r²SCAN of an oxide of Bi is typically within about 10% of the measured edge of absorption."]}, "run_times": {"this_property": ["r²SCAN single point with electric field gradients (54 atoms, 72 k-points, 800 eV cutoff): 65 s on 16 vCPUs (AMD EPYC).", "r²SCAN single point (54 atoms, 72 k-points): 65 s on 16 vCPUs (AMD EPYC).", "Together these used 35 vCPU-minutes."]}}